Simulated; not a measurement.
{"formula": "RbTlBe2F6", "space_group": "Imma", "property": "orbital make-up of the electronic states", "method": {"name": "r²SCAN, with Löwdin's projections of the states", "program": "our DFT code", "known_error": "In our tests on 61 crystals, our DFT code and VASP agreed within 0.05 eV on a centre and 1 point on a share nine times in ten, but another choice of orbitals often changes a share by 10 to 60% of itself, and typically moves a centre by 0.1 eV, or by 0.3 for an early metal's d and 0.7 for a metal's p."}, "notes": ["Our DFT code projects the states on free atoms' orbitals, made orthogonal by Löwdin's method, and our own script averages over energy, so counts and shares are approximate.", "A shell's centre is the mean energy of the middle 80% of its filled states, over all its element's atoms, and its marks are the means around their 10% and 90% points. Its count includes its share of the bonds, so a formally empty shell has one too.", "What a shell has below the lowest energy that is counted, as in the 2s bands of N, O and F, is left out, so its count can be short.", "Energies are from the valence-band top, and states are counted down to −12 eV, or −17 for Rb 4p and Tl 6s. A shell may have gaps between its marks, so its centre is a mean and needn't be a level. Weight in a distant band can pull a mark far out, and the centre too.", "The shares of the highest filled and the lowest empty state are means over any states that are degenerate with them. Those within 0.3 eV can differ, since a flatter band nearby can outweigh that state.", "The rest of the states lies in shells that aren't named, such as most elements' outer s, or in no orbital, as between the atoms. Most metals' empty p shells aren't projected on, so their neighbours' counts and shares take in part of that weight.", "These states are calculated without spin–orbit coupling, which would split Rb 4p and Tl 6p.", "The remaining notes are on the crystal's structure and ground state.", "Without spin–orbit coupling, the gap in r²SCAN of a halide of Tl or Pb is typically about 10% too narrow.", "With spin–orbit coupling a gap in r²SCAN is usually too narrow, so it needn't be nearer the real one than the gap without."], "caution": "The crystal's structure or ground state is in some doubt; see the notes after the results.", "values": {"filled_shells": {"Rb 4p": {"electrons_per_atom": 5.9, "centre_eV": -7.93, "lower_mark_eV": -8.3, "upper_mark_eV": -7.4}, "Tl 6s": {"electrons_per_atom": 1.8, "centre_eV": -1.67, "lower_mark_eV": -4.5, "upper_mark_eV": -0.2}, "Tl 6p": {"electrons_per_atom": 0.4, "centre_eV": -3.05, "lower_mark_eV": -5.4, "upper_mark_eV": -1.2}, "F 2p": {"electrons_per_atom": 5.6, "centre_eV": -2.84, "lower_mark_eV": -4.8, "upper_mark_eV": -1.7}}, "shares_within_0.3_eV_of_the_valence_band_top_percent": {"Tl 6s": 65, "F 2p": 31, "Tl 6p": 1, "the rest": 2}, "shares_within_0.3_eV_of_the_conduction_band_bottom_percent": {"Tl 6p": 85, "F 2p": 7, "Tl 6s": 1, "the rest": 7}, "shares_of_the_highest_filled_state_percent": {"Tl 6s": 65, "F 2p": 33, "the rest": 2}, "shares_of_the_lowest_empty_state_percent": {"Tl 6p": 85, "F 2p": 7, "the rest": 7}}, "structure": {"cell": {"a": 7.134, "b": 10.972, "c": 7.76}, "sites": [["Rb", "4e", 0, 0.25, 0.2403], ["Tl", "4e", 0, 0.25, 0.7017], ["Be", "8f", 0.1631, 0, 0], ["F", "8h", 0, 0.0064, 0.8521], ["F", "16j", 0.2336, 0.1185, 0.4869]], "relaxed_in": "r²SCAN", "starting_structure": "a calculated one from the Alexandria database"}, "ground_state": {"method": "r²SCAN", "program": "our DFT code", "energy_above_hull_meV_per_atom": 48, "magnetic_order": "none"}, "notes_on_the_results": {"notes": ["The highest energy at which Rb 4p holds most of the states is −7.45 eV, and the next band begins 2.15 eV above that.", "The remaining notes are on the crystal's structure and ground state.", "The crystal's relaxation moved far from the starting structure.", "The crystal's relaxation began in space group C2/c with 20 atoms in the primitive cell, and ended within 0.03 Å of the higher symmetry of space group Imma."]}, "run_times": {"this_property": ["Our DFT code, r²SCAN single point with density of states (20 atoms, 5×5×5 k-mesh, 10×10×10 k-mesh for the density of states): 39 s on 16 vCPUs (Intel Xeon)."]}}